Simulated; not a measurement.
{"formula": "Nb2PdSe2S4", "space_group": "C2/m", "property": "orbital make-up of the electronic states", "method": {"name": "r²SCAN+rVV10, with Löwdin's projections of the states", "program": "our DFT code", "known_error": "In our tests on 61 crystals, our DFT code and VASP agreed within 0.05 eV on a centre and 1 point on a share nine times in ten, but another choice of orbitals often changes a share by 10 to 60% of itself, and typically moves a centre by 0.1 eV, or by 0.3 for an early metal's d and 0.7 for a metal's p."}, "notes": ["Our DFT code projects the states on free atoms' orbitals, made orthogonal by Löwdin's method, and our own script averages over energy, so counts and shares are approximate.", "A shell's centre is the mean energy of the middle 80% of its filled states, over all its element's atoms, and its marks are the means around their 10% and 90% points. Its count includes its share of the bonds, so a formally empty shell has one too.", "Energies are from the Fermi level, and states are counted down to −12 eV, or −17 for Nb 4d, Se 4p and S 3p. A shell may have gaps between its marks, so its centre is a mean and needn't be a level. Weight in a distant band can pull a mark far out, and the centre too.", "Densities of states are of both spins, and are converged to about 5%, except beside narrow peaks and in dips. Those at the Fermi level are averaged over about 0.1 eV, so beside a steep edge they take in its tail.", "The rest of the states lies in shells that aren't named, such as most elements' outer s, or in no orbital, as between the atoms. Most metals' empty p shells aren't projected on, so their neighbours' counts and shares take in part of that weight.", "These states are calculated without spin–orbit coupling, which would split Se 4p."], "values": {"filled_shells": {"Pd 4d": {"electrons_per_atom": 8.8, "centre_eV": -3.51, "lower_mark_eV": -5.6, "upper_mark_eV": -1.6}, "Nb 4d": {"electrons_per_atom": 3.9, "centre_eV": null, "lower_mark_eV": null, "upper_mark_eV": -1.2}, "Se 4p": {"electrons_per_atom": 4.3, "centre_eV": -2.93, "lower_mark_eV": -5.4, "upper_mark_eV": -0.8}, "S 3p": {"electrons_per_atom": 4.4, "centre_eV": -3.46, "lower_mark_eV": -5.7, "upper_mark_eV": -1.4}}, "states_at_the_fermi_level_per_eV_per_atom": 0.16, "mean_states_per_eV_per_atom_in_ranges_from_the_fermi_level": {"−1.5 to 0 eV": 0.44, "−0.3 to 0 eV": 0.17, "0 to 0.3 eV": 0.12, "0 to 1.5 eV": 0.32}, "shares_at_the_fermi_level_percent": {"Nb 4d": 58, "S 3p": 16, "Se 4p": 12, "Pd 4d": 5, "the rest": 9}, "states_at_the_fermi_level_per_eV_per_atom_of_its_element": {"Pd 4d": 0.067, "Nb 4d": 0.42, "Se 4p": 0.085, "S 3p": 0.058}}, "structure": {"cell": {"a": 12.132, "b": 3.296, "c": 10.108, "beta": 115.3}, "sites": [["Pd", "2a", 0, 0, 0], ["Nb", "4i", 0.3239, 0, 0.7174], ["Se", "4i", 0.3452, 0, 0.4583], ["S", "4i", 0.0097, 0, 0.2367], ["S", "4i", 0.2125, 0, 0.1229]], "relaxed_in": "r²SCAN+rVV10", "starting_structure": "a calculated one from the Open Quantum Materials Database"}, "ground_state": {"method": "r²SCAN+rVV10", "program": "our DFT code", "energy_above_hull_meV_per_atom": 15, "magnetic_order": "none"}, "notes_on_the_results": {"notes": ["Part of Nb 4d lies far down, among the s bands, which pull its lower mark down to −9.9 eV, and can pull its centre too, which comes out at −3.62 eV, so neither is given as a value.", "Within 1.5 eV of the Fermi level the density of states, per eV and atom and averaged over about 0.1 eV, is highest (0.94) at the lower end of that range. Within 1.5 eV of the Fermi level it is lowest (0.11) at +0.20 eV."]}, "run_times": {"this_property": ["Our DFT code, r²SCAN+rVV10 single point with density of states (9 atoms, 11×11×11 k-mesh, 21×21×21 k-mesh for the density of states): 2.6 min on 16 vCPUs (AMD EPYC)."]}}